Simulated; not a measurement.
{"formula": "Cd4Al6O12S", "space_group": "I-43m", "property": "Seebeck coefficient against doping and temperature", "of": {"carriers": "electrons"}, "method": {"name": "Boltzmann equation at a constant relaxation time, on HSE06's bands with spin–orbit coupling, as our own script fitted them to its levels and r²SCAN's", "program": "The DFT code and BoltzTraP2 26.3.1", "known_error": "In our only tests with gaps over 1 eV in r²SCAN, on three oxides and TiCoSb, whose gaps reach 2.2 eV, it fell short of all 14 measured coefficients, typically by a third."}, "notes": ["BoltzTraP2 interpolated the bands from 54 k-points that symmetry leaves distinct, and misses further points near the edges by about 4 meV.", "Each mass is that of one parabolic band with as many electrons and the same conductivity or Seebeck coefficient.", "While one sign of carrier conducts, the coefficient depends on how the relaxation time changes with energy, and not on its length. The second set of values has scattering in proportion to the density of states, which in doped crystals missed measurements by more, nearly always falling short, and sometimes had the wrong sign.", "The highest power factor is sought among the dopings of 10¹⁷ to 10²¹ per cm³ that give the coefficient the carriers' own sign, and leave the Fermi level within 0.5 eV of the gap.", "Doping only moves the Fermi level in the static crystal's bands, which is crude at 10²¹ per cm³. Phonon drag and polarons are left out, and whether the crystal can be so doped or so heated isn't calculated.", "The remaining notes are on the crystal's structure and ground state.", "The gap in r²SCAN is typically 20 to 30% too narrow, by our tests."], "caution": "Some of these results are doubtful; see the notes after them.", "structure": {"cell": {"a": 8.843}, "sites": [["Cd", "8c", 0.1659, 0.1659, 0.1659], ["Al", "12d", 0.25, 0.5, 0], ["O", "24g", 0.1404, 0.1404, 0.4126], ["S", "2a", 0, 0, 0]], "relaxed_in": "r²SCAN", "starting_structure": "a calculated one from the Materials Project"}, "values": {"net_doping_per_cm3": [1e+18, 1e+19, 1e+20, 1e+21], "seebeck_coefficient_microvolt_per_K": {"300 K": [-377, -188, -57, null], "600 K": [-467, -272, -106, null], "900 K": [-521, -324, -145, null]}, "seebeck_coefficient_with_scattering_by_density_of_states_microvolt_per_K": {"300 K": [-327, -147, -34, null], "600 K": [-417, -225, -70, null], "900 K": [-469, -274, -102, null]}, "conductivity_over_relaxation_time_1e18_per_ohm_m_s": {"300 K": [0.069, 0.68, 6.4, null], "600 K": [0.066, 0.66, 6.3, null], "900 K": [0.064, 0.64, 6.1, null]}, "fermi_level_above_the_conduction_band_bottom_eV": {"300 K": [-0.05, 0.02, 0.19, null], "600 K": [-0.15, -0.02, 0.17, null], "900 K": [-0.28, -0.09, 0.15, null]}, "conductivity_mass_in_electron_masses": {"300 K": [0.41, 0.41, 0.44, null], "600 K": [0.42, 0.43, 0.45, null], "900 K": [0.44, 0.44, 0.46, null]}, "seebeck_mass_in_electron_masses": {"300 K": [0.4, 0.4, 0.41, null], "600 K": [0.41, 0.41, 0.41, null], "900 K": [0.41, 0.41, 0.42, null]}, "highest_power_factor_over_relaxation_time_1e10_W_per_m_K2_s": {"300 K": 2.6, "600 K": 7.2, "900 K": 13}, "doping_at_that_power_factor_per_cm3": {"300 K": 2e+19, "600 K": 6e+19, "900 K": 1e+20}, "seebeck_coefficient_at_that_power_factor_microvolt_per_K": {"300 K": -129, "600 K": -134, "900 K": -135}, "gap_of_these_bands_eV": 4.34}, "ground_state": {"method": "r²SCAN", "program": "dft", "energy_above_hull_meV_per_atom": 0, "magnetic_order": "none"}, "notes_on_the_results": {"notes": ["The bands are r²SCAN's, corrected by a fit to HSE06's own levels at 46 k-points. Near the edges the fit misses a point that is left out of it by about 17 meV, on average.", "The bands have a gap of 4.34 eV, against a gap of 3.36 eV in r²SCAN with spin–orbit coupling.", "Within 0.3 eV of their bottom, the conduction bands have minima at Γ (one valley). Near the valence band's top the fit misses one of HSE06's own levels by 69 meV.", "A null Seebeck coefficient at one doping is where the Fermi level would lie over 0.5 eV beyond the gap, which wasn't calculated."]}, "run_times": {"this_property": ["r²SCAN+SOC single point with band energies, 6 runs (23 atoms, 3×3×3 k-mesh): from 7 s (bands at 7 k-points) to 60 s (bands at 59 k-points) on 16 vCPUs, summing to 2.0 min.", "Gaussian-process model of a hybrid's correction to the bands, 4 runs: 1 to 2 s each on 4 vCPUs (AMD EPYC), summing to 7 s.", "HSE06+SOC single point with band energies, 7 runs (23 atoms, 3×3×3 k-mesh, bands at 6 k-points, light settings): 1.7 to 3.8 min each on 32 vCPUs (Intel Xeon), summing to 19 min.", "BoltzTraP2, band interpolation and Boltzmann transport (23 atoms, 36 bands, 54 irreducible k-points): 8 s on 4 vCPUs (AMD EPYC).", "BoltzTraP2, band interpolation and search for valleys (23 atoms, 36 bands, 54 irreducible k-points): 3 s on 4 vCPUs (AMD EPYC).", "Together these used 11 vCPU-hours."]}}